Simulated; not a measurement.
{"series": "CHCCCHCHC* → CCHCHC* + CHC* on Ir(211)", "what_changes": "the layer that covers the face", "about": "These values are gathered from the members' own records, and the series may have further members that aren't given here. A pair of members is compared in the methods that have both. The methods disagree on it if two put it in opposite orders, each by more than any stated margin, and it's otherwise too close to tell if one is within that margin. Signs are counted likewise. A percentage is null where the mean size is within the margin. Agreement between methods doesn't show that they're right.", "quantities": [{"quantity": "the top above the reactants, in eV", "methods_and_checks": ["Plane-wave PAW DFT. rev-vdW-DF2 made the structures and vibrations, from starts that learned potentials proposed, and r²SCAN+rVV10, optB88-vdW and RPBE are single points on those structures. optB88-vdW is close kin to rev-vdW-DF2, so their agreement shows little. RPBE has no dispersion, so it binds large fragments too weakly, to the slab and to each other. A star marks what is adsorbed. Energies are electronic, with no zero-point energy unless they say so. PET-MAD ran with D3 dispersion. A covered cell keeps its whole layer, and no barrier to getting through that is counted. Against 15 barriers of small molecules on Ru, Rh, Ir and NiAl, derived from measurements (three are those of functionals that match molecular beams, one of them RPBE), the mean absolute error was 0.41 eV (46% of the mean size) in rev-vdW-DF2, 0.50 (55%) in r²SCAN+rVV10, 0.35 (39%) in optB88-vdW and 0.16 (18%) in RPBE. On average rev-vdW-DF2 put the 7 from the gas 0.56 eV (77%) too low, the 5 splittings on the surface 0.29 eV (31%) too low and the 3 recombinations 0.28 eV (22%) too high. In rev-vdW-DF2, 29 differences between them of over 0.2 eV (0.87 on average) were 58% off, and 86% had the right sign. So rev-vdW-DF2 missed our pass mark (0.2 eV and 25%, with differences under 50% off and 85% right in sign). RPBE met it. Trends between faces are barely tested. No measured case had a halogen, a precursor or a large ligand, or was on Mo or a silicide. That check is of clean faces. Among spectators only two values were checked, water's binding among O on Ru and CO's barrier to burning among O on Rh (with 0.44 of a layer, against the measured 0.5), and the mean absolute error was 0.18 eV (20% of the mean size) in rev-vdW-DF2, 0.33 (37%) in r²SCAN+rVV10, 0.18 (21%) in optB88-vdW and 0.27 (30%) in RPBE. These are too few for a pass."], "members": [{"member": "none", "rev-vdW-DF2": 1.07, "r²SCAN+rVV10": 1.09, "optB88-vdW": 1.15, "RPBE": 1.23}, {"member": "O*, 6 in the cell, or 5.5 a nm²", "note": "On the lowest proposed path DFT found no saddle, and its start relaxed straight to the products. Its own record lists doubts.", "rev-vdW-DF2": 1.25, "r²SCAN+rVV10": 1.23, "optB88-vdW": 1.36, "RPBE": 1.38}], "agreement": {"margin": 0.05, "all methods but RPBE": {"on_each_member's_sign": {"agree": 2, "disagree": 0}, "on_each_pair's_order": {"agree": 1, "disagree": 0}}, "all methods": {"on_each_member's_sign": {"agree": 2, "disagree": 0}, "on_each_pair's_order": {"agree": 1, "disagree": 0}}, "r²SCAN+rVV10 against rev-vdW-DF2": {"on_each_member's_sign": {"agree": 2, "disagree": 0}, "on_each_pair's_order": {"agree": 1, "disagree": 0}, "mean_difference": 0.0, "mean_absolute_difference_as_percent_of_the_mean_size": 1.7, "mean_absolute_difference_in_changes_between_members_as_percent_of_their_mean_size": 22.2}, "optB88-vdW against rev-vdW-DF2": {"on_each_member's_sign": {"agree": 2, "disagree": 0}, "on_each_pair's_order": {"agree": 1, "disagree": 0}, "mean_difference": 0.095, "mean_absolute_difference_as_percent_of_the_mean_size": 8.2, "mean_absolute_difference_in_changes_between_members_as_percent_of_their_mean_size": 16.7}, "RPBE against rev-vdW-DF2": {"on_each_member's_sign": {"agree": 2, "disagree": 0}, "on_each_pair's_order": {"agree": 1, "disagree": 0}, "mean_difference": 0.145, "mean_absolute_difference_as_percent_of_the_mean_size": 12.5, "mean_absolute_difference_in_changes_between_members_as_percent_of_their_mean_size": 16.7}}}]}